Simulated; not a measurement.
{"formula": "GeSi", "space_group": "F-43m", "property": "point defect", "of": {"defect": "Ba on Ge's site"}, "method": {"name": "DD-RSH-CAM supercell at one k-point, with the atoms relaxed from where r²SCAN left them after a search in PBEsol, and corrected for its size, with r²SCAN's changes of energy in a larger supercell of 256 atoms", "program": "VASP 6.6.1, with our DFT code for the band gap and the permittivities, our DFT code for the step to the valence-band top, and pydefect 0.10.1 for the correction", "known_error": "This sort of defect wasn't checked systematically, but donors' levels deeper than 0.1 eV were 0.4 eV from measured ones on average, and anion vacancies' 0.2 eV; those tests had no larger supercell and no relaxation in the hybrid. This method failed a later check on impurities of many sorts, though it would have passed without the cases in Ge. It missed 6 of 24 measured levels, and we allowed at most a fifth. With each missed one put at a band edge, it was off by 19% of the gap on average, and a guess of mid-gap by 28%. That leaves out 82 more, which it hadn't settled or hadn't been run for. Of the 17 in hosts other than Ge it missed 3, and was off by 14%, against that guess's 25%. Any check of this hybrid's levels against measurement, here or in the notes, used r²SCAN's step from the supercell's highest filled level to the valence-band top. None was repeated with the hybrid's own step, which is used here. That step is calculated in our DFT code, and is taken to be the same in VASP. None of our checks against measurement used the larger supercell that is used here, or its k-point."}, "notes": ["Charges from 0 to −2 were calculated, in a supercell of 54 atoms whose images lie 11.8 Å apart. There, at one mean-value k-point, away from Γ, VASP relaxed eleven defect structures with PBEsol, and then, with r²SCAN, the best at each charge that the defect held. A relaxation stops, often at its first step in the second functional, once it is predicted to gain under 4 meV more in the first or 8 meV in the second, and that gain is counted. One that runs out of steps may have up to 50 meV left. The size correction (after Kumagai and Oba) uses a static permittivity of 13.0."], "caution": "Some of these results are doubtful; see the notes after them.", "values": {"host_band_gap_eV": 1.01, "stable_charges": null, "transition_levels": [{"charges": "0/-1", "above_valence_band_eV": 0.37, "below_conduction_band_eV": 0.64}, {"charges": "-1/-2", "above_valence_band_eV": null, "below_conduction_band_eV": null}]}, "structure": {"cell": {"a": 5.545}, "sites": [["Ge", "4a", 0, 0, 0], ["Si", "4c", 0.25, 0.25, 0.25]], "relaxed_in": "r²SCAN", "starting_structure": "a calculated one from the Materials Project"}, "ground_state": {"method": "r²SCAN", "program": "our DFT code", "energy_above_hull_meV_per_atom": 13, "magnetic_order": "none"}, "notes_on_the_results": {"notes": ["VASP then relaxed the perfect cell and three of the defect's structures in DD-RSH-CAM, on the same lattice. The perfect cell's atoms hardly moved. The valence-band top is the perfect cell's highest level, moved by DD-RSH-CAM's own step from its k-point to the true top, and the gap of 1.0 eV is DD-RSH-CAM's by our DFT code. The step from the perfect cell's highest filled level to the valence-band top is 0.23 eV, by two DD-RSH-CAM runs in our DFT code on r²SCAN's structures: the perfect supercell at its one k-point, and the crystal's own cell on a k-mesh. Having only one k-point shifts that level, usually downwards through the exact exchange, and counting the step from it cancels that error. DD-RSH-CAM's share of exact exchange falls from 100% at short range to 8% at long range, which is the inverse of the crystal's electronic permittivity, and is half way between at 0.4 Å.", "With r²SCAN, VASP also relaxed the states that come within 1 eV of being stable in a larger supercell, of 256 atoms whose images lie 19.2 Å apart, and corrected them likewise. That changed their energies by +0.84 eV at 0, +0.39 eV at −1 and +0.13 eV at −2. That cell is body-centred cubic, and its one k-point, the zone's corner P, at (¼, ¼, ¼), keeps the whole symmetry of a tetrahedral site. The first cell's k-point doesn't, and so it splits degenerate levels, and can lower a defect's energy and distort it falsely. So a distortion that is described here may be partly or wholly false. DD-RSH-CAM wasn't run in that cell, and its energies at those charges are given the same changes. A still larger cell might move a level by up to as much again, either way.", "The structure changes from the first supercell to the larger, by about 0.6 Å at a charge of 0. So that change of energy includes a change of form, which the hybrid may not share, and the levels beside such a charge are less sure.", "Only one spin was run at each charge in the larger supercell. At a charge of 0, a state with more unpaired electrons may lie as low there or lower, and would then move any level beside that charge. So near a band edge, and at so high a charge, (−1/−2) may not lie in the gap at all, given the error of the correction for the cell's size. In the larger supercell the last filled orbital at a charge of 0 is the defect's own, and lies in the gap, so a charge of +1 may well be stable too. That leaves the list of stable charges and the level (−1/−2) unsettled.", "As the Fermi level rises through the gap, the defect's charge seems to go from 0 to −1, then −2. (0/−1) lies 0.37 eV above the valence-band top and 0.64 eV below the conduction-band bottom. (−1/−2) isn't settled, and came out 0.71 eV above the valence-band top and 0.30 eV below the conduction-band bottom. No positive state was found to be stable in the gap.", "At a charge of −2, it has 6 Si at 3.09 to 3.54 Å and 4 Ge at 3.27 Å, where Ge had 4 Si at 2.40 Å, and lies 1.3 Å off the site, and 2 Si atoms have moved 1.4 Å away from the defect's site. At a charge of −1, with one unpaired electron and 55% of the atoms' spin on two Si and two Ge, it has 6 Si at 3.08 to 3.50 Å and 4 Ge at 3.29 Å, where Ge had 4 Si at 2.40 Å, and lies 1.3 Å off the site, and 2 Si atoms have moved 1.2 Å away from the defect's site. At a charge of 0, it has 6 Si at 2.86 to 3.44 Å and 4 Ge at 3.20 to 3.40 Å, where Ge had 4 Si at 2.40 Å, and lies 1.3 Å off the site, and one Si atom has moved 1.3 Å away from the defect's site.", "The defect's own relaxation in DD-RSH-CAM gained 0.01 eV at 0, 0.01 eV at −1 and 0.01 eV at −2.", "No figures are given for its capture of an electron at a charge of 0, since the atoms' relaxation between the two charges was calculated only in the first supercell, whose k-point can distort them falsely.", "No run was made at a positive charge, since the search stops where PBEsol shows no level of the defect's own for more holes, so such a state isn't ruled out.", "Each charge's spin was chosen at a k-point that splits degenerate levels, and in PBEsol unless another came close there, so a higher one may be the true one. At a charge of 0 the larger supercell changed the energy by far more than is usual, which may come from the first cell's k-point or from a change of structure, so the energies and levels there are less sure. Only the nearest neighbours are listed, so longer bonds may be left out.", "Another form of this crystal is 5 meV per atom lower, so this one may be unstable to a distortion that this supercell can't hold.", "The remaining notes are on the crystal's structure and ground state.", "At its size, the gap in r²SCAN is typically 20 to 40% too narrow, by our tests, and can be under half the real one."]}, "run_times": {"this_property": ["Our DFT code, r²SCAN DFPT permittivity and Born charges with their ground state (2 atoms, 7×7×7 k-mesh, 10×10×10 k-mesh for the density and further k-points of its own for the field's response): 20 s on 4 vCPUs (Intel Xeon Platinum 8488C).", "Our DFT code, RPA@r²SCAN dielectric matrix at one q-point with its ground state (2 atoms, 2×2×2 k-mesh, 383 empty bands, 150 eV screening cutoff): 2 s on 4 vCPUs (AMD EPYC).", "Our DFT code, DD-RSH-CAM single point (2 atoms, 7×7×7 k-mesh): 4 s on 16 vCPUs (AMD EPYC).", "Our DFT code, DD-RSH-CAM's screened stand-in single point with band energies (2 atoms, 7×7×7 k-mesh, bands at 3 k-points): 7 s on 16 vCPUs (AMD EPYC).", "Our DFT code, r²SCAN single point (2 atoms, 6×6×6 k-mesh): 2 s on 4 vCPUs (AMD EPYC 9R05).", "Our DFT code, HSE06 single point with band energies (2 atoms, 7×7×7 k-mesh, bands at 3 k-points): 6 s on 16 vCPUs (AMD EPYC).", "Our DFT code, r²SCAN single point with band energies (2 atoms, 432 k-points, bands at 4 k-points): 3 s on 4 vCPUs (Intel Xeon 6975P-C).", "Our DFT code, r²SCAN DFPT Γ-point phonons, permittivity and Born charges with their ground state (2 atoms, 7×7×7 k-mesh, 10×10×10 k-mesh for the density and further k-points of its own for the field's response): 12 s on 4 vCPUs (Intel Xeon 6975P-C).", "pydefect, finite-size charge corrections, 14 runs: 2 to 5 s each on 4 vCPUs (AMD EPYC), summing to 36 s.", "Our DFT code, DD-RSH-CAM single point of the perfect supercell for the step to the valence-band top (54 atoms, 1 k-point): 11 s on 16 vCPUs (Intel Xeon).", "Our DFT code, DD-RSH-CAM single point with band edges for the step to the valence-band top (2 atoms, 576 k-points): 10 s on 16 vCPUs (Intel Xeon).", "Its runs, timed or not, include those on the perfect crystal, and the semilocal search for the defect's structures."]}}